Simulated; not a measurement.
{"series": "Core levels after a step on α-cristobalite SiO₂(101) with 4.9 single silanols per nm²: first M(OEt)₄ binds at O–H and loses OEt as EtOH; and in this step the grafted group's OEt gives a hydrogen to the central atom and leaves", "what_changes": "the central atom M", "about": "These values are gathered from the members' own records, and the series may have further members that aren't given here. A pair of members is compared in the methods that have both. The methods disagree on it if two put it in opposite orders, each by more than any stated margin, and it's otherwise too close to tell if one is within that margin. Signs are counted likewise. A percentage is null where the mean size is within the margin. Agreement between methods doesn't show that they're right.", "quantities": [{"quantity": "O 1s binding energy from the clean face's vacuum level, in eV", "methods_and_checks": ["Plane-wave PAW DFT in VASP 6.6.1, as the difference of total energies with and without a core hole, corrected on a surface for the hole's periodic images. Each functional takes the same structure, which r²SCAN+rVV10 in our DFT code relaxed, mostly from a learned potential's proposal. Each element's binding energies are tied to one measured line, so the functionals' agreement on their size shows little, and it's their changes between members that test them. The runs have a frozen core, and on our test molecules r²SCAN's 2p shifts of Al, Si, P and S were on average 6 to 7% larger than all-electron PySCF's, by up to 0.6 eV, and some metals' were off by as large a share or more. A small shift whose initial- and final-state parts nearly cancel can be off by a larger one. A member with unlike atoms of an element gives the sort that its note names. Unless the quantity names an element, that atom can be of another element from one member to the next, as the one that binds comes first. Outside metals each face has its own zero, its vacuum level, so a change of binding energy between faces includes that of their potentials, and spectra wouldn't show it as it stands. Members can differ in their site and coverage, and their own records have the known errors."], "members": [{"member": "Hf", "note": "1s of O in C4H11HfO2, bonded to C and Hf; its sort is unchecked against measurements", "r²SCAN": 536.83, "HSE06": 536.8, "PBEsol": 536.97}, {"member": "Si", "note": "1s of O in C4H11O2Si, bonded to C and Si; its sort is unchecked against measurements", "r²SCAN": 538.28, "HSE06": 538.26, "PBEsol": 538.36}], "agreement": {"margin": 0.1, "all methods": {"on_each_member's_sign": {"agree": 2, "disagree": 0}, "on_each_pair's_order": {"agree": 1, "disagree": 0}}, "HSE06 against r²SCAN": {"on_each_member's_sign": {"agree": 2, "disagree": 0}, "on_each_pair's_order": {"agree": 1, "disagree": 0}, "mean_difference": -0.025, "mean_absolute_difference_as_percent_of_the_mean_size": 0.0, "mean_absolute_difference_in_changes_between_members_as_percent_of_their_mean_size": 0.7}, "PBEsol against r²SCAN": {"on_each_member's_sign": {"agree": 2, "disagree": 0}, "on_each_pair's_order": {"agree": 1, "disagree": 0}, "mean_difference": 0.11, "mean_absolute_difference_as_percent_of_the_mean_size": 0.0, "mean_absolute_difference_in_changes_between_members_as_percent_of_their_mean_size": 4.1}}}, {"quantity": "C 1s binding energy from the clean face's vacuum level, in eV", "methods_and_checks": ["Plane-wave PAW DFT in VASP 6.6.1, as the difference of total energies with and without a core hole, corrected on a surface for the hole's periodic images. Each functional takes the same structure, which r²SCAN+rVV10 in our DFT code relaxed, mostly from a learned potential's proposal. Each element's binding energies are tied to one measured line, so the functionals' agreement on their size shows little, and it's their changes between members that test them. The runs have a frozen core, and on our test molecules r²SCAN's 2p shifts of Al, Si, P and S were on average 6 to 7% larger than all-electron PySCF's, by up to 0.6 eV, and some metals' were off by as large a share or more. A small shift whose initial- and final-state parts nearly cancel can be off by a larger one. A member with unlike atoms of an element gives the sort that its note names. Unless the quantity names an element, that atom can be of another element from one member to the next, as the one that binds comes first. Outside metals each face has its own zero, its vacuum level, so a change of binding energy between faces includes that of their potentials, and spectra wouldn't show it as it stands. Members can differ in their site and coverage, and their own records have the known errors."], "members": [{"member": "Hf", "note": "1s of C in C4H11HfO2, bonded to 2 H, O and C; its sort is unchecked against measurements", "r²SCAN": 291.89, "HSE06": 291.93, "PBEsol": 291.9}, {"member": "Si", "note": "1s of C in C4H11O2Si, bonded to 2 H, O and C; its sort is unchecked against measurements", "r²SCAN": 292.36, "HSE06": 292.42, "PBEsol": 292.31}], "agreement": {"margin": 0.1, "all methods": {"on_each_member's_sign": {"agree": 2, "disagree": 0}, "on_each_pair's_order": {"agree": 1, "disagree": 0}}, "HSE06 against r²SCAN": {"on_each_member's_sign": {"agree": 2, "disagree": 0}, "on_each_pair's_order": {"agree": 1, "disagree": 0}, "mean_difference": 0.05, "mean_absolute_difference_as_percent_of_the_mean_size": 0.0, "mean_absolute_difference_in_changes_between_members_as_percent_of_their_mean_size": 4.3}, "PBEsol against r²SCAN": {"on_each_member's_sign": {"agree": 2, "disagree": 0}, "on_each_pair's_order": {"agree": 1, "disagree": 0}, "mean_difference": -0.02, "mean_absolute_difference_as_percent_of_the_mean_size": 0.0, "mean_absolute_difference_in_changes_between_members_as_percent_of_their_mean_size": 12.8}}}, {"quantity": "shift from the substrate's own line, of a surface atom that the species has changed, in eV", "methods_and_checks": ["Plane-wave PAW DFT in VASP 6.6.1, as the difference of total energies with and without a core hole, corrected on a surface for the hole's periodic images. Each functional takes the same structure, which r²SCAN+rVV10 in our DFT code relaxed, mostly from a learned potential's proposal. Each element's binding energies are tied to one measured line, so the functionals' agreement on their size shows little, and it's their changes between members that test them. The runs have a frozen core, and on our test molecules r²SCAN's 2p shifts of Al, Si, P and S were on average 6 to 7% larger than all-electron PySCF's, by up to 0.6 eV, and some metals' were off by as large a share or more. A small shift whose initial- and final-state parts nearly cancel can be off by a larger one. A member with unlike atoms of an element gives the sort that its note names. Unless the quantity names an element, that atom can be of another element from one member to the next, as the one that binds comes first. Outside metals each face has its own zero, its vacuum level, so a change of binding energy between faces includes that of their potentials, and spectra wouldn't show it as it stands. Members can differ in their site and coverage, and their own records have the known errors."], "members": [{"member": "Hf", "note": "1s of surface O bonded to Si, and to Hf of the species; its sort is unchecked against measurements", "r²SCAN": -1.23, "HSE06": -1.23, "PBEsol": -1.17}, {"member": "Si", "note": "1s of surface O bonded to Si, and to Si of the species; its sort is unchecked against measurements", "r²SCAN": 0.18, "HSE06": 0.16, "PBEsol": 0.2}], "agreement": {"margin": 0.1, "all methods": {"on_each_member's_sign": {"agree": 2, "disagree": 0}, "on_each_pair's_order": {"agree": 1, "disagree": 0}}, "HSE06 against r²SCAN": {"on_each_member's_sign": {"agree": 2, "disagree": 0}, "on_each_pair's_order": {"agree": 1, "disagree": 0}, "mean_difference": -0.01, "mean_absolute_difference_as_percent_of_the_mean_size": 1.4, "mean_absolute_difference_in_changes_between_members_as_percent_of_their_mean_size": 1.4}, "PBEsol against r²SCAN": {"on_each_member's_sign": {"agree": 2, "disagree": 0}, "on_each_pair's_order": {"agree": 1, "disagree": 0}, "mean_difference": 0.04, "mean_absolute_difference_as_percent_of_the_mean_size": 5.7, "mean_absolute_difference_in_changes_between_members_as_percent_of_their_mean_size": 2.8}}}]}